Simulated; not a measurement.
{"formula": "Fr2TlCl3", "space_group": "R-3c", "property": "relaxed structure and formation energy", "method": {"name": "r²SCAN+rVV10", "program": "our DFT code", "known_error": "On compounds with a large volume per atom in our tests, it missed measured formation enthalpies by 0.06 eV per atom and volumes by 1.7% on average."}, "notes": ["The values with spin–orbit coupling rest on a further run, with no atom moved. All the others leave it out. In our tests on six compounds, our DFT code and VASP differed by 0.01 eV per atom on average in the coupling's effect on the formation energy.", "The hull is built from a list of measured and predicted phases of these elements, in the same method. Most of those were relaxed by a learned potential and then loosely by DFT, which in a few left the potential's cell as it was.", "The formation energy is relative to bcc Fr (a calculated form, as the solid has never been made), hcp Tl and Cl₂ molecules.", "Our list of phases has no other structure of this formula, so none was compared.", "Nearly all the compounds of Fr from which the hull is built are copies of like elements' compounds, so a missing competing phase is likelier than usual.", "Francium has no stable isotope, so this crystal is radioactive.", "Without spin–orbit coupling, the gap in r²SCAN+rVV10 of a halide of Tl or Pb is typically about 10% too narrow.", "With spin–orbit coupling a gap in r²SCAN+rVV10 is usually too narrow, so it needn't be nearer the real one than the gap without."], "values": {"formation_energy_eV_per_atom": -1.834, "energy_above_hull_meV_per_atom": 82, "band_gap_eV": 3.87, "gap_is_direct": false, "least_direct_gap_eV": 3.98, "density_g_per_cm3": 5.35, "volume_Å3_per_atom": 39.12, "magnetic_order": "none", "formation_energy_with_spin_orbit_eV_per_atom": -1.805, "band_gap_with_spin_orbit_eV": 3.31, "least_direct_gap_with_spin_orbit_eV": 3.31, "dimensions_of_bonding": 3, "is_polar": false, "nearest_neighbours_Å": {"Tl–Cl": 3.3, "Fr–Cl": 3.4}, "neighbours": {"Fr": "6 Cl (3 at 3.40 and 3 at 3.56 Å) [FrCl₆ octahedron, angles 80 to 97°]", "Tl": "6 Cl at 3.30 Å [TlCl₆ octahedron, angles 83 to 97°]", "Cl": "2 Tl at 3.30 Å and 4 Fr (2 at 3.40 and 2 at 3.56 Å)"}, "shortest_distances_of_other_pairs_Å": {"Fr–Fr": 3.94}, "lowest_mixture_of_other_formulas": [{"formula": "FrCl", "space_group": "Pm-3m", "share_of_atoms": 0.667, "formation_energy_eV_per_atom": -2.266, "structure_is_by_analogy": true}, {"formula": "TlCl", "space_group": "Pm-3m", "share_of_atoms": 0.333, "formation_energy_eV_per_atom": -1.214, "structure_is_from": "the Materials Project"}], "energy_above_that_mixture_meV_per_atom": 82}, "structure": {"cell": {"a": 7.992, "c": 25.463}, "sites": [["Fr", "12c", 0, 0, 0.1727], ["Tl", "6b", 0, 0, 0], ["Cl", "18e", 0.371, 0, 0.25]], "relaxed_in": "r²SCAN+rVV10", "before_relaxation": {"source": "a guess, made by putting other elements into another crystal's structure, with its cell estimated from like compounds, by learned potentials and a fit to DFT's volumes", "space_group": "R-3c", "cell": {"a": 8.238, "c": 25.177}, "sites": [["Fr", "12c", 0, 0, 0.1702], ["Tl", "6b", 0, 0, 0], ["Cl", "18e", 0.3583, 0, 0.25]]}}, "notes_on_the_results": {"notes": ["DFT reaches this structure both by itself and after a learned potential has taken the relaxation's first steps. No distortion of lower symmetry was looked for, except any that an order of spins or orbitals brings, so the crystal may be unstable against one.", "Through its 6 Cl, Tl shares corners with 6 Tl (Tl–Cl–Tl 144°). That count leaves out Fr.", "The relaxed crystal is itself among the listed phases, one built by analogy with a form of Cs₂TlCl₃.", "No moments survive from a start with parallel spins.", "The band gap is indirect, from Γ to the zone-boundary point k = (0, 0.5, 1). The least direct gap lies at Γ. Here k is in the reciprocal axes of the conventional cell."]}, "run_times": {"relaxation_and_ground_state": ["The learned potential PET-MAD, first guess at the structure, which DFT may not use (12 atoms): 12 s on 4 vCPUs (Intel Xeon).", "Our DFT code, r²SCAN+rVV10 single point, 3 runs (12 atoms): from 26 s (16 k-points) to 92 s (25 k-points, spin-polarised) on 4 vCPUs (Intel Xeon), summing to 3.3 min.", "Our DFT code, r²SCAN+rVV10 relaxation, 2 runs (12 atoms): 2.6 min (16 k-points, 4 steps) and 3.8 min (25 k-points, 7 steps) on 4 vCPUs (Intel Xeon).", "Our DFT code, r²SCAN+rVV10 relaxation (12 atoms, 108 k-points, 2 steps): 17 s on 16 vCPUs (Intel Xeon).", "Our DFT code, r²SCAN+rVV10 single point with band energies, 2 runs (12 atoms, 25 k-points): 36 s (bands at 9 k-points) and 38 s (bands at 20 k-points) on 4 vCPUs (Intel Xeon).", "Our DFT code, r²SCAN+rVV10+SOC single point with band energies, 2 runs (12 atoms, 16 k-points): 57 s (bands at 7 k-points) and 4.3 min (with a search for the band edges over many further k-points) on 16 vCPUs (Intel Xeon).", "Together these used 2.2 vCPU-hours."]}}